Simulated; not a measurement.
{"formula": "Cs3Sb2Br9", "space_group": "P-3m1", "property": "relaxed structure and ground state", "method": {"name": "r²SCAN-L", "program": "VASP 6.6.1", "in_general": "The crystal is relaxed with density functional theory in VASP, a plane-wave PAW code, using r²SCAN-L, a meta-GGA functional that takes the density's Laplacian in place of the orbitals' kinetic energy, with spin. DFT starts from a learned potential's guess (PET-MAD or PET-OMat) where that lies near the starting structure, and from the starting structure too where the guess goes far. A few collinear magnetic orders are tried wherever a moment survives, and the relaxation keeps the starting symmetry unless such an order lowers it. All this is at 0 K, for perfectly ordered crystals, without zero-point energy, spin–orbit coupling, a Hubbard U or long-range dispersion forces. VASP gives the energies, forces and stresses, and our own optimiser moves the atoms and the cell, with the stress corrected for the finite cutoff. With moments it converges badly in VASP at these settings. In our tests on 16 small magnets a tenth of its runs failed, and only four crystals had a result after four or more hours on 16 CPUs. Four elements that it doesn't take here converged in it to energies that seem too low by over 0.1 eV per atom, and a compound could do the same.", "caveats": ["In our tests this functional took one or more elements, which it isn't run on, to energies that seem too low by over 0.1 eV per atom. A compound could do the same."]}, "values": {"volume_Å3_per_atom": 38.06, "density_g_per_cm3": 4.24, "formation_energy_eV_per_atom": -1.298, "band_gap_eV": 2.06, "least_direct_gap_eV": 2.06, "magnetic_order": "none"}, "structure": {"cell": {"a": 7.936, "c": 9.771}, "sites": [["Cs", "1a", 0, 0, 0], ["Cs", "2d", "1/3", "2/3", 0.3288], ["Sb", "2d", "1/3", "2/3", 0.8095], ["Br", "3e", 0.5, 0, 0], ["Br", "6i", 0.17, 0.83, 0.6613]], "relaxed_in": "r²SCAN-L", "starting_structure": "a measured one from the Crystallography Open Database", "before_relaxation": {"space_group": "P-3m1", "cell": {"a": 7.93, "c": 9.716}, "sites": [["Cs", "1a", 0, 0, 0], ["Cs", "2d", "1/3", "2/3", 0.315], ["Sb", "2d", "1/3", "2/3", 0.82], ["Br", "3e", 0.5, 0, 0], ["Br", "6i", 0.163, 0.837, 0.655]]}}, "measured": ["Measured at an unlisted temperature: a = 7.930 Å and c = 9.716 Å (Izvestiya Akademii Nauk SSSR, Neorganicheskie Materialy 29, 410, 1993; COD 1537138). The relaxed volume is 0.7% larger. In the measured cell, the relaxed fractional coordinates put every atom within 0.14 Å of its measured place."], "notes_on_the_results": {"notes": ["Relaxed Cs₃Sb₂Br₉: space group P-3m1, 14 atoms in the primitive cell, 38.06 Å³ per atom, 4.24 g/cm³", "Neighbours: Cs1 has 12 Br (6 at 3.97 and 6 at 4.05 Å) [CsBr₁₂ cuboctahedron]. Cs2 has 12 Br (6 at 3.95 and 6 at 3.97 Å) [CsBr₁₂ cuboctahedron]. Sb has 6 Br (3 at 2.67 and 3 at 2.95 Å). Br1 has 2 Sb at 2.95 Å (180° apart) and 4 Cs (2 at 3.95 and 2 at 3.97 Å). Br2 has 1 Sb at 2.67 Å and 4 Cs (1 at 3.95, 2 at 3.97 and 1 at 4.05 Å).", "DFT ends in this structure both from the starting structure and from a learned potential's guess.", "Formation energy: −1.298 eV per atom, from bcc Cs (space group Im-3m), rhombohedral Sb (space group R-3m) and solid Br₂ (space group Cmce).", "Magnetism: no moments survive from a start with parallel spins.", "Band gap (r²SCAN-L): 2.06 eV, direct, at Γ."]}, "run_times": {"this_calculation": ["VASP, r²SCAN-L single point, 2 runs (14 atoms, 18 k-points, spin-polarised, light settings): 8.7 to 14 min each on 4 vCPUs (AMD EPYC).", "The learned potential PET-OMat, finite-difference Hessian to precondition DFT's relaxation, 3 runs (14 atoms): 10 to 14 s each on 4 vCPUs (AMD EPYC), summing to 37 s.", "VASP, r²SCAN-L relaxation, 3 runs (14 atoms): from 5.1 min (36 k-points, 3 steps) to 6.5 min (9 k-points, 5 steps) on 16 vCPUs (AMD EPYC), summing to 17 min.", "VASP, r²SCAN-L single point with band energies (14 atoms, 18 k-points, bands at 77 k-points): 5.4 min on 16 vCPUs (AMD EPYC).", "Together these used 7.5 vCPU-hours."]}}